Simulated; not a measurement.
{"formula": "TlSmMo2O8", "space_group": "P4/nnc", "property": "refractive index and optical absorption", "method": {"name": "r²SCAN by independent particles, moved to HSE06's gap, without excitons, local fields, phonons or spin–orbit coupling", "program": "our DFT code"}, "notes": ["If p, d or f levels of Tl form a band edge, spin–orbit coupling mixes them, which can brighten a weak or forbidden transition, though not one that parity forbids, and can shrink the spread between polarisations. The 4f electrons of Sm are held in the core, so every transition from or to them is missing, and the real crystal can absorb light below these onsets.", "The onsets share the error of HSE06's gap. In our tests on 35 oxides of early transition metals to which it gave over 4 eV, HSE06's gap was always wider than the measured one, mostly an edge of absorption, by 1.0 eV on average.", "Coordinates of k are in the reciprocal axes of the conventional cell.", "The remaining notes are on the crystal's structure and ground state.", "Sm is calculated as trivalent, with its 4f electrons held in the core, so their moment and levels are left out. Its PAW file is pslibrary's, regenerated with an added f projector that was set by agreement with VASP.", "Sm's empty 4f level may really lie below the conduction band, and narrow the gap.", "The gap in r²SCAN is usually too narrow, unless a real 4f level lies inside it.", "The ground state's values with spin–orbit coupling are our DFT code's without it, plus the changes that VASP finds in r²SCAN, since our DFT code can't add it with our PAW files that hold 4f electrons in the core."], "structure": {"origin_choice": 2, "cell": {"a": 6.256, "c": 9.491}, "sites": [["Tl", "2a", 0.25, 0.25, 0.25], ["Sm", "2b", 0.25, 0.25, 0.75], ["Mo", "4d", 0.25, 0.75, 0], ["O", "16k", 0.0541, 0.636, 0.1116]], "relaxed_in": "r²SCAN", "starting_structure": "a calculated one from the Materials Project"}, "values": {"refractive_index_at_long_wavelengths": 2.1, "electronic_permittivity": 4.42, "refractive_index_at_589_nm": 2.16, "refractive_index_at_589_nm_by_polarisation": {"across c": 2.15, "along c": 2.19}, "birefringence_at_long_wavelengths": 0.03, "birefringence_at_589_nm": 0.035, "abbe_number": 25, "onset_of_direct_absorption_at_1_per_μm_eV": 4.64, "onset_above_band_gap_eV": 0.08, "onset_of_direct_absorption_at_10_per_μm_eV": 4.98, "direct_absorption_at_589_nm_per_μm": 0, "efficiency_of_an_ideal_solar_cell_0.5_μm_thick_by_direct_absorption_percent": 0.0}, "ground_state": {"method": "r²SCAN", "program": "our DFT code", "energy_above_hull_meV_per_atom": 0, "magnetic_order_without_4f_moments": "none"}, "notes_on_the_results": {"notes": ["Every transition is moved up by 0.80 eV, which makes the least direct gap 4.58 eV, as in HSE06. That is also its band gap, to within 0.02 eV.", "The transition across r²SCAN's least direct gap, at a point near k = (0.5, 0.5, 0.28), is weak: its Kane energy 2|p|²/m is 0.32 eV, as a mean over polarisations (0.47 across c and 0.00 along c). That is summed over the 2 transitions within about 0.03 eV of the lowest. The first transition at that point whose mean Kane energy is 1 eV or more lies 0.47 eV higher.", "Some polarisation reaches 1 per μm at 4.61 eV, and at 4.74 eV all of them do, a spread of 0.13 eV. By axis, it is first reached at 4.61 eV across c and 4.74 eV along c.", "Up to 12 eV, the mean ε₂, smoothed, has peaks of 7.0 at 5.9 eV and 7.2 at 8.6 eV."], "on_the_method": {"known_error": "We have no test with 4f electrons held in the core, and in our tests on 54 other crystals with direct gaps over 1.2 eV, it missed the refractive index measured below the gap by 3% on average."}}, "run_times": {"this_property": ["Our DFT code, HSE06 single point with band energies (24 atoms, 18 k-points, bands at 7 k-points): 2.5 min on 16 vCPUs (AMD EPYC).", "Our DFT code, r²SCAN single point with independent-particle optics, 2 runs (24 atoms, 75 k-points): 23 s (1 k-point for the optics, 74 empty bands) and 5.1 min (107 empty bands) on 4 vCPUs (AMD EPYC).", "Together these used 62 vCPU-minutes."]}}